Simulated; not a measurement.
{"formula": "Ba3AuBi3", "space_group": "Imm2", "property": "relaxed structure and formation energy", "method": {"name": "r²SCAN+rVV10", "program": "dft"}, "notes": ["A learned potential took the relaxation's first steps, and DFT finished it. No distortion of lower symmetry was looked for, except any that an order of spins or orbitals brings, so the crystal may be unstable against one.", "The hull is built from a list of measured and predicted phases of these elements, in the same method. Most of those were relaxed by a learned potential and then loosely by DFT, which in a few left the potential's cell as it was.", "In our tests the cohesive energies of 22 transition metals missed by 0.4 eV per atom on average, and a compound carries its elements' errors in proportion.", "Without spin–orbit coupling, which lowers free atoms of Tl, Pb, Bi and Po, the cohesive energy is too high.", "The states at the Fermi level are averaged over about 0.1 eV.", "A label such as Ba1 counts that element's sites, in the structure's order.", "The formation energy is relative to bcc Ba, fcc Au and rhombohedral Bi.", "Our list of phases has no other structure of this formula, so none was compared."], "values": {"formation_energy_eV_per_atom": -0.911, "energy_above_hull_meV_per_atom": 114, "cohesive_energy_eV_per_atom": 3.5, "band_gap_eV": 0.0, "states_at_fermi_level_per_eV_per_atom": 0.13, "unenhanced_sommerfeld_coefficient_mJ_per_K2_per_mol_of_atoms": 0.3, "density_g_per_cm3": 7.71, "volume_Å3_per_atom": 38.0, "magnetic_order": "none", "formation_energy_with_spin_orbit_eV_per_atom": -0.908, "band_gap_with_spin_orbit_eV": 0.0, "states_at_fermi_level_with_spin_orbit_per_eV_per_atom": null, "dimensions_of_bonding": 3, "is_polar": true, "nearest_neighbours_Å": {"Au–Bi": 2.77, "Bi–Bi": 3.23, "Ba–Au": 3.4, "Ba–Bi": 3.52}, "neighbours": {"Ba1": "2 Au at 3.40 Å and 5 Bi (1 at 3.52 and 4 at 3.61 Å)", "Ba2": "7 Bi (2 at 3.55, 4 at 3.58 and 1 at 3.73 Å)", "Ba3": "4 Au at 3.79 Å and 8 Bi (4 at 3.81, 2 at 3.87 and 2 at 4.23 Å)", "Au": "3 Bi (1 at 2.77 and 2 at 2.98 Å) and 6 Ba (2 at 3.40 and 4 at 3.79 Å)", "Bi1": "2 Au at 2.98 Å (115° apart) and 7 Ba (4 at 3.61, 1 at 3.73 and 2 at 3.87 Å)", "Bi2": "2 Bi at 3.23 Å and 7 Ba (1 at 3.52, 4 at 3.58 and 2 at 4.23 Å)", "Bi3": "1 Au at 2.77 Å, 2 Bi at 3.23 Å and 6 Ba (2 at 3.55 and 4 at 3.81 Å)"}, "lowest_mixture_of_other_formulas": [{"formula": "Ba11Bi10", "space_group": "Immm", "share_of_atoms": 0.462, "formation_energy_eV_per_atom": -1.142, "structure_is_by_analogy": true}, {"formula": "BaAuBi", "space_group": "P6_3/mmc", "share_of_atoms": 0.429, "formation_energy_eV_per_atom": -0.918}, {"formula": "Ba2Bi3", "space_group": "Immm", "share_of_atoms": 0.11, "formation_energy_eV_per_atom": -0.952, "structure_is_from": "the Materials Project"}], "energy_above_that_mixture_meV_per_atom": 114}, "structure": {"cell": {"a": 4.981, "b": 5.03, "c": 21.234}, "sites": [["Ba", "2a", 0, 0, 0], ["Ba", "2a", 0, 0, 0.3581], ["Ba", "2b", 0, 0.5, 0.1732], ["Au", "2b", 0, 0.5, 0.6088], ["Bi", "2a", 0, 0, 0.5336], ["Bi", "2a", 0, 0, 0.8342], ["Bi", "2b", 0, 0.5, 0.7391]], "relaxed_in": "r²SCAN+rVV10", "before_relaxation": {"source": "a calculated one from the Alexandria database", "space_group": "Imm2", "cell": {"a": 5.033, "b": 5.141, "c": 21.492}, "sites": [["Ba", "2a", 0, 0, 0], ["Ba", "2a", 0, 0, 0.3595], ["Ba", "2b", 0, 0.5, 0.1735], ["Au", "2b", 0, 0.5, 0.609], ["Bi", "2a", 0, 0, 0.5334], ["Bi", "2a", 0, 0, 0.8311], ["Bi", "2b", 0, 0.5, 0.7403]]}}, "notes_on_the_results": {"notes": ["The values with spin–orbit coupling rest on a further run, with no atom moved. All the others leave it out. Its states at the Fermi level have no value with spin–orbit coupling, since the further runs, on their own k-points, don't agree well enough with the ground state.", "No moments survive from a start with parallel spins.", "It has no gap, as the valence and conduction bands overlap, by at least 0.25 eV.", "With spin–orbit coupling it has no gap, as the valence and conduction bands overlap by at least 0.06 eV. Without it there is none, as they overlap by at least 0.25 eV. The two overlaps come from different k-points, so a change in them needn't all be the coupling's."], "on_the_method": {"known_error": "On compounds with a large volume per atom in our tests, it missed measured formation enthalpies by 0.06 eV per atom and volumes by 1.7% on average. Its competing phases and elements may have used any of our builds. Put on one zero, their energies agreed within 0.13 meV per atom in nine of ten, but about one magnetic run in fifty ended in another state."}}, "run_times": {"relaxation_and_ground_state": ["The learned potential PET-MAD, first guess at the structure, which DFT may not use (7 atoms): 14 s on 4 vCPUs (AMD EPYC).", "r²SCAN+rVV10 single point, 3 runs (7 atoms): from 23 s (48 k-points, spin-polarised) to 40 s (147 k-points, spin-polarised, light settings) on 4 vCPUs (Intel Xeon), summing to 87 s.", "r²SCAN+rVV10 relaxation, 2 runs (7 atoms): 18 s (392 k-points, 5 steps) and 42 s (144 k-points, 7 steps) on 16 vCPUs.", "r²SCAN+rVV10 single point with band energies, 2 runs (7 atoms, 160 k-points): 23 s (bands at 147 k-points) and 50 s (bands at 513 k-points) on 16 vCPUs (Intel Xeon).", "r²SCAN+rVV10 single point with band energies, 2 runs (7 atoms, 160 k-points): 16 s (bands at 22 k-points) and 62 s (bands at 25 k-points) on 4 vCPUs.", "r²SCAN+rVV10 single point with density of states (7 atoms, 64 k-points, 512-point k-mesh for the density of states): 33 s on 16 vCPUs (Intel Xeon).", "r²SCAN+rVV10+SOC single point with density of states (7 atoms, 64 k-points, 512-point k-mesh for the density of states): 1.9 min on 16 vCPUs (Intel Xeon).", "r²SCAN+rVV10+SOC single point with band energies (7 atoms, 64 k-points, bands at 11 k-points): 18 s on 16 vCPUs (Intel Xeon).", "Together these used 91 vCPU-minutes."]}}